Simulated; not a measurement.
{"material": "amorphous Sb₄₇Ge₂₃Te₃₀", "nominal_atomic_percent": {"Ge": 23.0, "Sb": 47.0, "Te": 30.0}, "how_its_cells_were_made": "A learned potential (a NEP) cooled 6 melts of about 100 atoms (starting temperature 1200 K) at 0.7 K/ps, under 0.3 GPa, and another, PET-MAD, annealed them. VASP, in r²SCAN+rVV10 without spin, then relaxed each glass's atoms and volume at 0 K. The melts were cooled under a load, which was chosen to bring six trial glasses near their measured densities. So fast a quench leaves more disorder than a real glass has, and the composition may really crystallise or unmix.", "cell": "Number 1 of 6. One cell's values scatter about the glass's.", "atoms_in_the_cell": {"Ge": 23, "Sb": 46, "Te": 30}, "structure": {"method": "A learned potential's quench, last relaxed in r²SCAN+rVV10 by our DFT code.", "cubic_cell_side_angstrom": 14.631, "positions_angstrom": {"Ge": [[8.05, 0.82, 5.06], [8.87, 0.32, 7.31], [4.73, 2.54, 7.41], [2.83, 8.67, 0.75], [7.7, 8.94, 14.62], [0.3, 13.66, 2.67], [3.89, 5.61, 9.08], [14.2, 14.44, 4.94], [1.37, 2.11, 14.57], [2.02, 0.26, 1.35], [7.58, 1.01, 11.3], [12.26, 1.37, 5.37], [14.28, 6.72, 2.07], [7.95, 5.39, 5.78], [8.47, 9.2, 10.75], [6.85, 13.29, 4.61], [6.74, 2.36, 3.5], [1.03, 9.53, 4.25], [11.0, 2.25, 10.42], [6.43, 5.84, 9.29], [10.35, 0.28, 4.15], [10.22, 12.91, 10.54], [7.28, 14.57, 9.13]], "Sb": [[7.56, 12.26, 12.93], [12.67, 9.82, 9.4], [13.5, 3.31, 10.12], [1.08, 2.87, 7.41], [2.73, 12.84, 14.46], [2.52, 10.46, 8.15], [5.6, 10.14, 13.37], [12.01, 13.11, 8.56], [13.74, 10.8, 0.34], [9.72, 4.54, 11.0], [9.07, 7.3, 8.85], [9.64, 7.28, 2.71], [10.37, 3.75, 13.71], [11.42, 5.8, 0.92], [11.36, 8.01, 13.71], [3.21, 3.68, 5.42], [8.18, 9.8, 4.47], [13.6, 1.64, 13.58], [3.89, 11.34, 10.6], [7.69, 12.03, 10.02], [11.28, 1.18, 7.94], [3.46, 14.2, 9.99], [7.6, 3.74, 14.58], [5.09, 14.45, 7.64], [12.32, 7.28, 5.69], [5.74, 14.49, 12.87], [10.92, 12.3, 4.18], [3.12, 3.06, 9.5], [8.16, 12.04, 2.62], [4.22, 13.07, 3.9], [0.28, 6.27, 8.73], [5.63, 8.76, 3.49], [11.92, 3.93, 4.69], [9.69, 12.45, 6.84], [2.39, 7.43, 10.35], [1.49, 11.26, 1.95], [10.58, 1.22, 1.63], [4.27, 4.0, 0.97], [5.41, 11.19, 1.87], [1.12, 13.02, 8.65], [1.91, 5.84, 12.76], [6.88, 11.37, 6.52], [10.08, 0.41, 12.23], [10.09, 9.68, 1.11], [6.95, 6.99, 1.59], [0.14, 12.9, 13.14]], "Te": [[13.17, 9.08, 3.11], [7.34, 0.88, 0.35], [7.06, 3.6, 11.46], [14.59, 8.54, 6.99], [5.85, 8.62, 10.87], [11.35, 10.9, 11.82], [4.07, 1.19, 2.65], [3.94, 10.63, 5.76], [12.67, 13.27, 1.38], [3.12, 6.23, 6.65], [10.63, 9.27, 7.38], [6.83, 7.55, 7.1], [1.47, 4.19, 1.5], [9.01, 3.52, 2.54], [8.71, 7.33, 12.77], [4.36, 6.63, 14.11], [0.98, 11.09, 11.1], [5.83, 4.84, 4.21], [2.25, 7.34, 3.07], [0.53, 8.04, 14.0], [13.56, 12.04, 5.71], [14.36, 5.31, 4.65], [3.52, 2.75, 13.15], [13.09, 2.36, 2.1], [0.09, 0.9, 11.01], [1.8, 0.28, 6.32], [12.8, 7.23, 10.53], [7.15, 3.61, 7.77], [13.5, 4.42, 12.76], [11.57, 4.97, 7.39]]}}, "density": {"method": "The volume that VASP's r²SCAN+rVV10 gave after the learned potential's quench.", "known_error": "It was about 4% under the measured density in 32 chalcogenide glasses and films.", "g_per_cm3": 5.88}, "thermal_conductivity": {"method": "Calculated by the harmonic theory of Allen and Feldman, in r²SCAN+rVV10 without spin, by our plane-wave PAW DFT code. That relaxed the cell's atoms again at its volume, to 0.003 eV/Å, and found its force constants by perturbation theory, at 300 eV and Γ. They were interpolated to 4×4×4 wavevectors. The long-ranged forces of the Born charges are left out in this cell, where the filled and empty levels at that k-point, which may be a defect's, lie within 0.5 eV, and the levels there are smeared by 0.05 eV. A mode's diffusivity sums its couplings to the others by the heat flux, and we gave that sum's delta function a Gaussian's standard deviation of 0.31 meV, which is four spacings of the lower half of the modes. The modes have Bose–Einstein statistics, and the structure is frozen at every temperature. Anharmonicity, the long free paths of sound waves, any electrons' heat and a film's interfaces are left out.", "known_error": "It usually reads low, and it failed its check on changes. For about 35 chalcogenide glasses and films at room temperature, it gave a median of about 0.75 of the measured value, and 0.6 to 1.15 for eight in ten. Most bulk selenides read about 0.7, as did Ge₂Sb₂Te₅, the best-measured film, while one laboratory's films and two Te-rich glasses mostly read high. It followed the changes among bulk Ge–Ga–Se glasses, but among like tellurides it did worse than assuming none. Other temperatures are unchecked, and many such glasses soften or crystallise below 600 K.", "cautions": ["Some of these results are doubtful; see the notes after them."], "at_300_k_w_per_m_k": 0.172, "along_x_y_and_z_at_300_k_w_per_m_k": [0.16, 0.19, 0.166], "by_temperature_w_per_m_k": {"100 K": 0.161, "150 K": 0.167, "200 K": 0.17, "250 K": 0.171, "300 K": 0.172, "400 K": 0.172, "500 K": 0.173, "600 K": 0.173}, "notes_on_the_results": {"cautions": ["In this cell, some interpolated modes away from Γ are imaginary, and are left out."]}}, "run_times": ["r²SCAN+rVV10 relaxation, perturbation theory and Allen–Feldman sums in our DFT code (99 atoms): 1,028 s on 16 vCPUs (AMD EPYC)."]}